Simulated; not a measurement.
{"formula": "Ca3(BO3)2", "space_group": "R-3c", "property": "phonon spectrum", "method": {"name": "harmonic phonons by finite displacements in r²SCAN", "program": "The DFT code for the forces and phonopy 4.13 for the interpolation, with our own scripts for the force constants and sums", "known_error": "In our tests of r²SCAN on insulators without moments, the highest optical frequency at Γ, without any longitudinal shift, was typically 1.3% from the measured one (91 crystals) and the entropy at 298 K 1.2% (62), with nine in ten within about 6 and 4%, but one soft polar mode was 30% too low."}, "notes": ["The force constants are from frozen waves at 4 distinct wavevectors, on a superlattice that is at least 12 Å across.", "The LO–TO splitting is from Born charges and ε∞ found by perturbation theory with r²SCAN.", "The optical frequencies at Γ are without the shift of the longitudinal modes.", "The sums over the modes are given whether or not the crystal survives to each temperature, and leave out anharmonicity and thermal expansion.", "An instability between the calculated wavevectors could be missed, as could a weak one to a uniform strain.", "The Debye temperature is that of a Debye spectrum with the same mean frequency, and can lie far from the usual one, which rests on the sound waves.", "The dispersion's lines are in the reciprocal axes of the conventional cell, and run from Γ up to the wave that doubles the primitive cell. A point with * is interpolated, which is least sure for the lowest branches, and can make a real mode imaginary. At ζ = 0 the longitudinal modes have their shift for that direction.", "Wavevectors q are in the reciprocal axes of the conventional cell.", "The remaining notes are on the crystal's structure and ground state.", "The gap in r²SCAN is typically 20 to 30% too narrow, by our tests."], "caution": "The crystal's structure or ground state is in some doubt; see the notes after the results.", "structure": {"cell": {"a": 8.624, "c": 11.773}, "sites": [["Ca", "18e", 0.3586, 0, 0.25], ["B", "12c", 0, 0, 0.1174], ["O", "36f", 0.0129, 0.1663, 0.385]], "relaxed_in": "r²SCAN", "starting_structure": "a measured one from the Crystallography Open Database"}, "values": {"has_imaginary_modes": false, "highest_frequency_cm-1": 1370, "optical_frequencies_at_gamma_cm-1": [78, 78, 136, 136, 154, 163, 163, 194, 195, 209, 216, 216, 228, 228, 233, 251, 251, 256, 267, 270, 271, 271, 271, 277, 277, 283, 283, 283, 303, 307, 313, 313, 317, 320, 320, 342, 342, 342, 342, 605, 605, 607, 607, 611, 611, 622, 622, 695, 733, 755, 779, 908, 919, 932, 933, 1234, 1234, 1234, 1234, 1274, 1274, 1275, 1275], "highest_longitudinal_frequency_at_gamma_cm-1": 1370, "frequencies_at_zone_boundary_cm-1": {"q = (0, 1/2, 1)": [30, 87, 109, 109, 120, 122, 136, 161, 161, 169, 176, 180, 187, 202, 204, 206, 238, 239, 243, 247, 250, 253, 254, 261, 273, 275, 286, 290, 290, 299, 302, 302, 311, 311, 316, 330, 333, 341, 343, 347, 356, 381, 592, 596, 602, 611, 617, 619, 625, 635, 694, 741, 759, 780, 919, 920, 926, 930, 1220, 1235, 1238, 1259, 1262, 1263, 1281, 1355], "q = (1/2, 0, 1/2)": [78, 78, 96, 96, 109, 109, 148, 148, 164, 164, 188, 188, 190, 190, 212, 212, 229, 229, 250, 250, 257, 257, 265, 265, 271, 271, 283, 283, 291, 291, 303, 303, 303, 303, 314, 314, 324, 324, 347, 347, 400, 400, 599, 599, 602, 602, 622, 622, 624, 624, 716, 716, 771, 771, 917, 917, 930, 930, 1227, 1227, 1252, 1252, 1257, 1257, 1325, 1325], "q = (0, 0, 3/2)": [109, 109, 109, 109, 125, 125, 140, 140, 140, 140, 187, 187, 216, 216, 218, 218, 218, 218, 251, 251, 251, 251, 256, 256, 274, 274, 274, 274, 308, 308, 308, 308, 311, 311, 332, 332, 332, 332, 333, 333, 348, 348, 604, 604, 604, 604, 620, 620, 620, 620, 711, 711, 776, 776, 918, 918, 930, 930, 1223, 1223, 1223, 1223, 1303, 1303, 1303, 1303]}, "dispersion_cm-1": {"(ζ, 0, 0)": {"ζ = 0": [0, 0, 0, 78, 78, 136, 140, 154, 163, 163, 194, 195, 209, 216, 216, 228, 228, 233, 251, 251, 256, 267, 270, 271, 271, 272, 277, 277, 283, 283, 299, 303, 307, 313, 317, 320, 320, 330, 342, 343, 343, 456, 605, 605, 607, 607, 611, 613, 622, 624, 695, 733, 755, 779, 908, 919, 932, 933, 1234, 1234, 1234, 1260, 1274, 1275, 1275, 1370], "ζ = 3/4*": [62, 86, 87, 106, 111, 128, 140, 148, 152, 156, 177, 200, 207, 211, 214, 215, 236, 238, 241, 249, 250, 256, 261, 263, 269, 270, 278, 281, 296, 297, 298, 303, 314, 318, 320, 322, 323, 326, 342, 343, 368, 376, 597, 601, 605, 608, 618, 620, 622, 626, 695, 741, 763, 780, 917, 919, 927, 933, 1220, 1227, 1233, 1245, 1262, 1288, 1288, 1339], "ζ = 3/2": [30, 87, 109, 109, 120, 122, 136, 161, 161, 169, 176, 180, 187, 202, 204, 206, 238, 239, 243, 247, 250, 253, 254, 261, 273, 275, 286, 290, 290, 299, 302, 302, 311, 311, 316, 330, 333, 341, 343, 347, 356, 381, 592, 596, 602, 611, 617, 619, 625, 635, 694, 741, 759, 780, 919, 920, 926, 930, 1220, 1235, 1238, 1259, 1262, 1263, 1281, 1355]}, "(ζ, ζ, 0)": {"ζ = 0": [0, 0, 0, 78, 78, 136, 140, 154, 163, 163, 194, 195, 209, 216, 216, 228, 228, 233, 251, 251, 256, 267, 270, 271, 271, 272, 277, 277, 283, 283, 299, 303, 307, 313, 317, 320, 320, 330, 342, 343, 343, 456, 605, 605, 607, 607, 611, 613, 622, 624, 695, 733, 755, 779, 908, 919, 932, 933, 1234, 1234, 1234, 1260, 1274, 1275, 1275, 1370], "ζ = 1/3*": [65, 79, 96, 102, 115, 130, 131, 149, 154, 169, 181, 186, 189, 203, 212, 226, 228, 234, 235, 245, 255, 256, 256, 271, 273, 275, 282, 282, 291, 293, 297, 298, 307, 311, 314, 318, 323, 332, 345, 358, 374, 402, 592, 595, 603, 607, 619, 624, 625, 631, 695, 739, 758, 780, 916, 922, 924, 932, 1224, 1235, 1238, 1248, 1254, 1279, 1289, 1357], "ζ = 1/2": [30, 87, 109, 109, 120, 122, 136, 161, 161, 169, 176, 180, 187, 202, 204, 206, 238, 239, 243, 247, 250, 253, 254, 261, 273, 275, 286, 290, 290, 299, 302, 302, 311, 311, 316, 330, 333, 341, 343, 347, 356, 381, 592, 596, 602, 611, 617, 619, 625, 635, 694, 741, 759, 780, 919, 920, 926, 930, 1220, 1235, 1238, 1259, 1262, 1263, 1281, 1355]}, "(0, 0, ζ)": {"ζ = 0": [0, 0, 0, 78, 78, 136, 136, 163, 163, 194, 195, 209, 213, 216, 216, 228, 228, 251, 251, 256, 262, 267, 271, 271, 271, 277, 277, 283, 283, 283, 303, 307, 313, 313, 317, 320, 320, 342, 342, 342, 343, 343, 605, 605, 607, 607, 611, 611, 622, 622, 733, 749, 755, 779, 909, 919, 932, 933, 1234, 1234, 1234, 1234, 1274, 1274, 1275, 1275], "ζ = 3/4*": [61, 61, 78, 78, 116, 126, 143, 143, 153, 153, 163, 212, 212, 223, 230, 230, 230, 238, 250, 250, 256, 261, 261, 261, 273, 276, 276, 283, 283, 302, 305, 305, 314, 317, 317, 319, 330, 330, 344, 344, 346, 352, 601, 601, 611, 611, 613, 613, 622, 622, 699, 753, 766, 777, 916, 918, 929, 934, 1224, 1224, 1236, 1236, 1265, 1265, 1310, 1310], "ζ = 3/2": [109, 109, 109, 109, 125, 125, 140, 140, 140, 140, 187, 187, 216, 216, 218, 218, 218, 218, 251, 251, 251, 251, 256, 256, 274, 274, 274, 274, 308, 308, 308, 308, 311, 311, 332, 332, 332, 332, 333, 333, 348, 348, 604, 604, 604, 604, 620, 620, 620, 620, 711, 711, 776, 776, 918, 918, 930, 930, 1223, 1223, 1223, 1223, 1303, 1303, 1303, 1303]}}, "density_of_states": {"bin_width_cm-1": 100, "percent_of_modes": [5, 15, 27, 17, 1, 2, 10, 5, 0, 6, 0, 0, 10, 2]}, "mean_frequency_cm-1": 481, "mean_frequency_by_element_cm-1": {"Ca": 225, "B": 896, "O": 470}, "debye_temperature_of_the_mean_frequency_K": 922, "widest_gap_cm-1": 286, "branch_groups": [{"branches": 42, "range_cm-1": [0, 456], "kinetic_energy_percent": {"O": 52, "Ca": 43}}, {"branches": 8, "range_cm-1": [592, 635], "kinetic_energy_percent": {"O": 92}}, {"branches": 4, "range_cm-1": [694, 780], "kinetic_energy_percent": {"B": 77, "O": 23}}, {"branches": 4, "range_cm-1": [908, 934], "kinetic_energy_percent": {"O": 99}}, {"branches": 8, "range_cm-1": [1220, 1370], "kinetic_energy_percent": {"B": 74, "O": 25}}], "zero_point_energy_meV_per_atom": 89.4, "vibrational_free_energy_meV_per_atom": {"50 K": 89, "100 K": 88, "200 K": 80, "298 K": 66, "600 K": -9, "1000 K": -161}, "vibrational_entropy_J_per_K_mol_atoms": {"50 K": 0.9, "100 K": 3.8, "200 K": 10.8, "298 K": 16.9, "600 K": 30.4, "1000 K": 42.0}, "isochoric_heat_capacity_J_per_K_mol_atoms": {"50 K": 2.1, "100 K": 6.9, "200 K": 13.4, "298 K": 16.8, "600 K": 21.6, "1000 K": 23.5}, "isochoric_specific_heat_at_298_K_J_per_g_K": 0.777, "mean_on_site_force_constant_N_per_m": {"Ca": 140, "B": 615, "O": 300}, "rms_displacement_along_one_axis_at_298_K_Å": {"Ca": 0.088, "B": 0.084, "O": 0.1}, "rms_displacement_along_one_axis_at_0_K_Å": {"Ca": 0.048, "B": 0.054, "O": 0.06}, "rms_displacement_by_axis_at_298_K_Å": {"Ca": {"c": 0.103, "perpendicular to c": 0.079}, "B": {"c": 0.092, "perpendicular to c": 0.079}, "O": {"c": 0.125, "perpendicular to c": 0.084}}}, "measured": ["Measured: heat capacity 187.9 J/(mol K) (298 K).", "Measured: heat capacity 187.8 J/(mol K) (298 K).", "Measured: standard entropy 183.7 J/(mol K), or 16.7 J/(K·mol of atoms) (298 K).", "Measured: standard entropy 183.7 J/(mol K) (298 K)."], "ground_state": {"method": "r²SCAN", "program": "dft", "energy_above_hull_meV_per_atom": 0, "magnetic_order": "none"}, "notes_on_the_results": {"notes": ["The zone's boundary is listed only where a wave doubles the cell. The softest mode there has 64% of its kinetic energy on O and 29% on Ca. O moves furthest.", "The remaining notes are on the crystal's structure and ground state.", "Learned potentials relaxed some other structures of this formula and put them higher, and DFT didn't calculate them, so one may still be lower."]}, "run_times": {"this_property": ["r²SCAN single point (22 atoms, 4×4×4 k-mesh): 12 s on 4 vCPUs (AMD EPYC).", "r²SCAN single point, 52 runs: from 7 s (22 atoms, 4×4×4 k-mesh) to 23 s (44 atoms, 32 k-points) on 16 vCPUs (AMD EPYC), summing to 14 min.", "r²SCAN DFPT permittivity and Born charges with their ground state (22 atoms, 50 k-points, further k-points of its own for the field's response): 7 s on 16 vCPUs (AMD EPYC).", "phonopy, phonon spectrum and thermal properties from given force constants (22 atoms): 4 s on 4 vCPUs (AMD EPYC).", "phonopy, phonon density of states from given force constants (22 atoms): 2 s on 4 vCPUs (AMD EPYC).", "phonopy, phonon dispersion from given force constants (22 atoms): 2 s on 4 vCPUs (AMD EPYC).", "Together these used 3.8 vCPU-hours."]}}